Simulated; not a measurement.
{"formula": "Y5Ir19Si12", "space_group": "P-62m", "property": "Mössbauer parameters", "of": {"nucleus": "193Ir"}, "method": {"name": "r²SCAN", "program": "dft", "known_error": "These runs use's own PAW data, which differ from the ground state's."}, "notes": ["Spin–orbit coupling is left out, which can move the gradients at and beside Ir. In our tests it moved some heavy elements' by next to nothing, and Bi's in Bi₂Se₃ by over half.", "Where the asymmetry is near 1, the signs and Vzz's axis say little."], "caution": "Some of these results are doubtful; see the notes after them.", "values": {"sites": {"Ir1": {"isomer_shift_mm_per_s": 1.56, "quadrupole_splitting_mm_per_s": 9.58, "Vzz_1e21_V_per_m2": 62.1, "asymmetry": 0, "Vzz_axis": "along c"}, "Ir2": {"isomer_shift_mm_per_s": -1.4, "quadrupole_splitting_mm_per_s": -1.97, "Vzz_1e21_V_per_m2": -11.8, "asymmetry": 0.71, "Vzz_axis": "at right angles to c (towards a neighbouring Si)"}, "Ir3": {"isomer_shift_mm_per_s": 0.21, "quadrupole_splitting_mm_per_s": 0.88, "Vzz_1e21_V_per_m2": 5.63, "asymmetry": 0.27, "Vzz_axis": "at right angles to c"}, "Ir4": {"isomer_shift_mm_per_s": -0.11, "quadrupole_splitting_mm_per_s": 1.15, "Vzz_1e21_V_per_m2": 6.56, "asymmetry": 0.94, "Vzz_axis": "at right angles to c"}, "Ir5": {"isomer_shift_mm_per_s": -0.22, "quadrupole_splitting_mm_per_s": -1.32, "Vzz_1e21_V_per_m2": -7.98, "asymmetry": 0.66, "Vzz_axis": "at right angles to c"}}, "mean_isomer_shift_mm_per_s": -0.21}, "structure": {"cell": {"a": 12.75, "c": 3.964}, "sites": [["Y", "2c", "1/3", "2/3", 0], ["Y", "3g", 0.1854, 0, 0.5], ["Ir", "1a", 0, 0, 0], ["Ir", "3f", 0.5532, 0, 0], ["Ir", "3g", 0.7173, 0, 0.5], ["Ir", "6j", 0.1829, 0.8057, 0], ["Ir", "6k", 0.1263, 0.4883, 0.5], ["Si", "3f", 0.3691, 0, 0], ["Si", "3f", 0.8183, 0, 0], ["Si", "6k", 0.1687, 0.6886, 0.5]], "relaxed_in": "r²SCAN", "starting_structure": "a guess, made by putting other elements into another crystal's structure, and relaxing or resizing it with learned potentials"}, "ground_state": {"method": "r²SCAN", "program": "dft", "energy_above_hull_meV_per_atom": 0, "magnetic_order": "none"}, "notes_on_the_results": {"notes": ["The parameters are for atoms at rest. Velocities are for the γ ray of 73 keV. The splitting has the sign of eQVzz, for the ground level's tabulated quadrupole moment Q of +751 mb (Stone, IAEA, INDC(NDS)-0833, 2021). A site's number counts its element's sites in the structure's order.", "At Ir5, a coarser mesh of k-points changes the quadrupole splitting by 0.07 mm/s.", "By Löwdin's projections in the DFT code, Ir1's d orbitals hold 8.26 electrons, and dxy + dx²−y² − (dxz + dyz)/2 − dz² is −0.17, with z along the axis of Vzz; Ir2's d orbitals hold 8.04 electrons, and dxy + dx²−y² − (dxz + dyz)/2 − dz² is +0.02, with z along the axis of Vzz; Ir5's d orbitals hold 8.08 electrons, and dxy + dx²−y² − (dxz + dyz)/2 − dz² is −0.02, with z along the axis of Vzz. These counts move charge from anions to cations, so they compare only between sites with like neighbours, and to about 0.03 electron. A positive imbalance makes Vzz more positive, but uneven p orbitals, which aren't counted, often outweigh it.", "The isomer shift is against Ir metal, from the density at the nucleus by a straight line that is fitted to the measured shifts of 7 sites. So few sites make the known error itself unsure, and five of them are complex ions, which we calculated in salts of our own choice."]}, "run_times": {"this_property": ["r²SCAN single point with electric field gradients (36 atoms, 208 k-points): 3.2 min on 4 vCPUs (Intel Xeon).", "r²SCAN single point with electric field gradients on a coarser k-mesh as a check (36 atoms, 176 k-points): 84 s on 4 vCPUs (Intel Xeon).", "r²SCAN single point (36 atoms, 208 k-points): 1.7 min on 16 vCPUs (Intel Xeon).", "Together these used 46 vCPU-minutes."]}}